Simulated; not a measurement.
{"material": "amorphous SiO₂/largely crystalline HfO₂ with an oxide layer of 50% Al and 50% La", "family": "dipole layers between amorphous silica and largely crystalline hafnia", "design": {"dopant": "Al", "codopant": "La", "share": 50}, "added_cations_1e14_per_cm2": {"Al": 3.63, "La": 3.63}, "method": "Learned potentials made this structure. NEP89 quenched the two films, and PET-MAD relaxed them, and then, with every mass set to 25 u, melted the middle of the stack at 5000 K, held it at 3200 K for 4.5 ps, cooled it to 1400 K in 9 ps and then to 100 K, and relaxed it. r²SCAN at 500 eV (PAW, Γ point, dipole correction) then relaxed it for up to 12 steps, towards 0.12 eV/Å. Atoms tagged 0 stayed where the potentials put them, and those tagged 2 moved as one body. The undoped stacks' and crystalline oxides' values were calculated beforehand in the DFT code, with the same PAW files. A threshold shift is the vacuum step of a blank, which is the same stack with a layer of HfO₂, less this stack's.", "check_against_measurements": "This method missed its check: for six elements, differences between mean shifts were 0.32 V off, where 0.25 was allowed and predicting no change gives 0.44. That supports a large change's direction, and not its size. The other quantities are unchecked. Measured with Al alone, in other stacks: +40 mV for each 10¹⁴/cm² (Suarez-Segovia et al., IEEE Electron Device Letters), and +0.12 V for 0.56 nm of its oxide (Zheng et al., IEEE Transactions on Electron Devices, 2022).", "limits": "There is no silicon channel, gate metal or fixed charge, and the layer was put at the interface by hand. The potentials have no explicit long-range electrostatics. PET-MAD's energies favour large dipoles more than r²SCAN's do, so it probably exaggerates differences between layers. The slab's free faces can set its gap. The melt's height is fixed by an assumed volume for each oxide, which the added thickness mostly repeats.", "note": "This is one small glass. Its step scatters from glass to glass by 0.6 to 1.2 V, depending on the layer, so only the mean of many is a prediction. A state's shares are as the DFT code divides it among the atoms, and another division would give other shares.", "zero_of_the_shifts": "The blank only adds HfO₂ to HfO₂, which should shift nothing, yet its vacuum step lies 0.26 ± 0.05 V from that of the stack with no layer, for an unknown cause. So the zero of these shifts is unsure by about that much, and those from the blank were mostly more negative than the measured ones.", "threshold_shift_of_all_cells_V": {"mean": -0.405, "standard_error": 0.08, "cells": 128, "mean_from_the_stack_with_no_layer": -0.14}, "r2SCAN": {"vacuum_step_hafnia_less_silica_eV": -0.1, "slab_gap_eV": 4.292, "highest_filled_state_shares": {"Si": 0.0, "O": 0.95, "Hf": 0.04, "Al": 0.0, "La": 0.0}, "lowest_empty_state_shares": {"Si": 0.04, "O": 0.39, "Hf": 0.14, "Al": 0.02, "La": 0.4}, "threshold_shift_V": -1.44, "largest_force_left_eV_per_angstrom": 0.092, "dopants": {"Al": {"effective_coordination_number": 4.32, "oxygen_bond_angstrom": 1.801, "share_of_its_oxygens_on_Si": 0.47, "share_of_its_oxygens_on_Hf": 0.53}, "La": {"effective_coordination_number": 4.35, "oxygen_bond_angstrom": 2.382, "share_of_its_oxygens_on_Si": 0.74, "share_of_its_oxygens_on_Hf": 0.37}}, "Si_O_Si_bridges": 40, "oxygens_on_one_Si": 16, "O_O_bonds": 0}, "structure_from_the_learned_potentials": {"cell_angstrom": [10.5, 10.5, 30.0], "elements": "Si O Si O O O O Si Si Si O Si Si O O O O O Si O O O Si Si O O Si O O Si Si O Si O O O O O Si O O Si O O O O O Si Si O O O O Si Si O O O O O O Si Si O O O O Si O Si O O O Hf Hf O Hf Hf O Hf Hf O O O O O O O O O Hf Hf Hf O O O O O O O Hf Hf Hf Hf O O O O Hf O O O Hf O O Hf O O O O O Hf O O O O O Hf O O O O Hf O Hf Hf Hf Hf O O O O O Hf O O Al Al La La O O O La O La O O O Al O O O Al", "tags": "11111001000011011001110101010110000100111000010100101100000111001011101122211121121121111122211112121112121211111212221211212212111211111211122111111111111111111111", "positions_angstrom": [[7.464, 6.819, 10.327], [0.534, 9.824, 12.582], [1.928, 5.475, 12.351], [2.369, 1.093, 13.081], [7.147, 0.325, 10.233], [4.228, 0.771, 6.442], [3.615, 0.023, 8.796], [0.194, 5.14, 10.016], [8.544, 1.323, 6.557], [1.654, 8.799, 7.062], [7.317, 7.693, 6.539], [6.32, 3.353, 6.594], [8.073, 4.194, 11.285], [7.175, 3.116, 10.509], [10.498, 6.438, 8.983], [8.895, 7.395, 10.639], [9.328, 4.402, 10.286], [3.289, 8.769, 6.893], [4.272, 9.977, 7.411], [7.188, 5.555, 11.357], [4.097, 7.315, 15.57], [7.175, 7.317, 15.596], [1.027, 1.058, 6.273], [5.807, 3.048, 9.643], [3.034, 5.487, 8.458], [5.026, 1.838, 10.412], [7.544, 6.204, 7.181], [8.59, 3.807, 12.757], [8.376, 9.32, 8.422], [5.775, 0.542, 11.092], [5.872, 0.9, 14.372], [3.107, 3.1, 7.568], [0.102, 6.146, 7.403], [7.594, 2.522, 6.009], [7.888, 10.376, 6.142], [1.205, 4.264, 13.081], [9.104, 5.886, 6.874], [1.35, 9.315, 8.603], [2.818, 0.563, 14.554], [9.677, 10.436, 10.386], [0.77, 5.984, 11.266], [2.081, 4.222, 8.103], [1.308, 1.248, 7.878], [0.946, 4.78, 7.096], [2.177, 1.953, 5.495], [6.283, 9.972, 15.03], [8.712, 1.345, 8.202], [4.94, 8.172, 11.25], [7.343, 9.203, 7.142], [6.665, 4.953, 6.601], [3.864, 1.895, 17.748], [1.139, 9.95, 6.015], [6.447, 7.966, 10.764], [3.84, 5.56, 9.934], [8.544, 0.18, 9.326], [5.803, 9.532, 7.533], [6.145, 2.661, 8.072], [0.892, 7.412, 6.753], [7.179, 6.339, 8.76], [9.064, 4.258, 19.742], [1.207, 3.981, 9.468], [1.131, 0.754, 12.104], [2.012, 0.276, 8.99], [4.918, 3.121, 5.757], [3.122, 5.033, 11.309], [10.025, 1.533, 5.913], [1.73, 0.628, 10.541], [8.714, 7.485, 14.989], [5.045, 4.483, 9.716], [3.613, 2.255, 6.268], [4.097, 7.158, 10.223], [4.743, 9.78, 11.03], [2.094, 9.629, 22.656], [9.1, 7.958, 23.787], [0.361, 5.521, 22.178], [7.281, 6.339, 20.248], [9.009, 2.689, 21.597], [7.508, 0.538, 19.375], [9.11, 4.532, 22.684], [2.205, 7.511, 19.937], [5.519, 7.572, 19.898], [7.351, 6.713, 23.915], [5.648, 1.566, 19.553], [7.33, 1.046, 21.387], [5.598, 1.566, 23.361], [7.392, 1.581, 17.604], [3.822, 8.858, 19.962], [3.852, 3.588, 21.147], [7.509, 4.007, 16.704], [2.748, 9.394, 14.595], [3.841, 0.23, 23.194], [7.342, 0.23, 23.205], [5.598, 7.966, 23.78], [0.913, 5.774, 20.087], [2.063, 3.946, 17.559], [9.102, 5.884, 14.912], [9.242, 0.74, 15.252], [3.853, 9.152, 24.497], [1.472, 5.831, 15.688], [9.101, 1.562, 23.377], [3.049, 5.544, 16.791], [0.484, 4.044, 19.076], [4.031, 0.29, 19.099], [3.861, 5.524, 22.177], [3.896, 6.252, 20.24], [2.1, 1.566, 23.359], [1.684, 2.309, 19.513], [2.089, 7.059, 21.98], [9.037, 2.196, 16.457], [3.745, 0.995, 21.261], [4.75, 4.398, 16.301], [0.528, 8.733, 19.953], [2.165, 2.584, 21.586], [5.611, 4.538, 22.674], [9.15, 1.677, 19.807], [0.34, 0.228, 23.204], [5.591, 7.058, 21.974], [3.85, 6.711, 23.918], [9.892, 4.627, 17.429], [0.346, 9.148, 24.505], [4.312, 1.148, 14.647], [5.654, 8.39, 16.405], [7.34, 9.151, 24.505], [2.262, 6.787, 13.198], [2.11, 4.536, 22.675], [0.351, 6.707, 23.924], [7.267, 3.558, 21.321], [7.366, 5.522, 22.176], [0.375, 3.529, 21.261], [5.192, 9.806, 17.805], [2.054, 0.02, 18.351], [5.6, 9.631, 22.645], [5.694, 2.925, 17.588], [9.153, 9.878, 18.797], [7.934, 5.212, 18.484], [8.935, 8.074, 19.937], [5.554, 2.589, 21.551], [2.097, 7.961, 23.785], [6.132, 4.223, 18.895], [2.395, 7.13, 17.941], [0.54, 0.894, 21.354], [9.104, 7.055, 21.979], [9.094, 9.625, 22.659], [0.312, 0.46, 19.418], [10.039, 3.424, 15.061], [8.654, 8.206, 13.553], [10.402, 5.044, 15.785], [2.074, 1.997, 17.466], [1.244, 8.88, 16.58], [8.719, 10.403, 13.274], [10.449, 1.823, 12.416], [5.768, 7.124, 17.975], [9.817, 8.241, 15.904], [6.766, 4.708, 14.797], [6.206, 0.746, 12.689], [0.268, 8.408, 10.791], [4.681, 7.86, 12.789], [0.156, 1.843, 17.636], [1.976, 1.043, 15.838], [3.426, 7.832, 13.981], [6.652, 2.246, 14.846], [8.938, 6.986, 18.397], [7.067, 9.045, 19.999], [10.251, 3.322, 13.311]]}, "structure_after_r2SCAN": {"cell_angstrom": [10.5, 10.5, 30.0], "elements": "Si O Si O O O O Si Si Si O Si Si O O O O O Si O O O Si Si O O Si O O Si Si O Si O O O O O Si O O Si O O O O O Si Si O O O O Si Si O O O O O O Si Si O O O O Si O Si O O O Hf Hf O Hf Hf O Hf Hf O O O O O O O O O Hf Hf Hf O O O O O O O Hf Hf Hf Hf O O O O Hf O O O Hf O O Hf O O O O O Hf O O O O O Hf O O O O Hf O Hf Hf Hf Hf O O O O O Hf O O Al Al La La O O O La O La O O O Al O O O Al", "tags": "11111001000011011001110101010110000100111000010100101100000111001011101122211121121121111122211112121112121211111212221211212212111211111211122111111111111111111111", "positions_angstrom": [[7.516, 6.839, 10.291], [0.687, 10.0, 12.617], [2.057, 5.576, 12.26], [2.548, 1.245, 12.956], [7.096, 0.391, 10.087], [4.228, 0.771, 6.442], [3.615, 0.023, 8.796], [0.219, 5.158, 9.988], [8.544, 1.323, 6.557], [1.654, 8.799, 7.062], [7.317, 7.693, 6.539], [6.32, 3.353, 6.594], [8.106, 4.234, 11.232], [7.183, 3.148, 10.508], [10.498, 6.438, 8.983], [8.97, 7.305, 10.586], [9.347, 4.411, 10.224], [3.289, 8.769, 6.893], [4.272, 9.977, 7.411], [7.207, 5.59, 11.345], [4.435, 7.393, 15.35], [7.561, 7.37, 15.171], [1.027, 1.058, 6.273], [5.821, 3.083, 9.625], [3.034, 5.487, 8.458], [5.007, 1.906, 10.4], [7.544, 6.204, 7.181], [8.693, 3.863, 12.687], [8.376, 9.32, 8.422], [5.8, 0.61, 11.024], [6.069, 0.959, 14.234], [3.107, 3.1, 7.568], [0.102, 6.146, 7.403], [7.594, 2.522, 6.009], [7.888, 10.376, 6.142], [1.402, 4.345, 13.006], [9.104, 5.886, 6.874], [1.35, 9.315, 8.603], [3.01, 0.581, 14.368], [9.615, 10.421, 10.454], [0.833, 5.987, 11.223], [2.081, 4.222, 8.103], [1.308, 1.248, 7.878], [0.946, 4.78, 7.096], [2.177, 1.953, 5.495], [6.63, 10.031, 14.78], [8.712, 1.345, 8.202], [5.06, 8.219, 11.114], [7.343, 9.203, 7.142], [6.665, 4.953, 6.601], [4.312, 1.847, 17.422], [1.139, 9.95, 6.015], [6.569, 8.077, 10.626], [3.926, 5.624, 9.852], [8.544, 0.18, 9.326], [5.803, 9.532, 7.533], [6.145, 2.661, 8.072], [0.892, 7.412, 6.753], [7.179, 6.339, 8.76], [9.508, 4.166, 19.422], [1.231, 3.98, 9.474], [1.266, 0.89, 12.052], [2.012, 0.276, 8.99], [4.918, 3.121, 5.757], [3.256, 5.13, 11.249], [10.025, 1.533, 5.913], [1.765, 0.698, 10.498], [9.124, 7.533, 14.617], [5.115, 4.539, 9.634], [3.613, 2.255, 6.268], [4.224, 7.223, 10.07], [4.791, 9.827, 11.024], [2.562, 9.545, 22.328], [9.568, 7.874, 23.459], [0.829, 5.437, 21.85], [7.745, 6.279, 19.923], [9.469, 2.608, 21.28], [7.928, 0.457, 19.054], [9.577, 4.448, 22.356], [2.668, 7.482, 19.659], [5.976, 7.515, 19.586], [7.819, 6.629, 23.586], [6.09, 1.525, 19.248], [7.768, 0.96, 21.063], [6.066, 1.482, 23.033], [7.827, 1.588, 17.339], [4.293, 8.808, 19.649], [4.322, 3.513, 20.832], [7.964, 4.028, 16.412], [2.955, 9.423, 14.348], [4.309, 0.146, 22.866], [7.81, 0.146, 22.877], [6.065, 7.882, 23.452], [1.357, 5.73, 19.776], [2.52, 3.932, 17.292], [9.57, 5.96, 14.597], [9.538, 0.925, 15.054], [4.32, 9.068, 24.169], [1.895, 5.881, 15.45], [9.569, 1.478, 23.049], [3.466, 5.541, 16.557], [0.938, 3.978, 18.785], [4.471, 0.266, 18.824], [4.329, 5.44, 21.849], [4.357, 6.196, 19.908], [2.568, 1.482, 23.031], [2.214, 2.255, 19.215], [2.557, 6.975, 21.652], [9.471, 2.329, 16.331], [4.205, 0.91, 20.934], [5.162, 4.466, 16.014], [0.978, 8.684, 19.627], [2.633, 2.518, 21.277], [6.079, 4.454, 22.346], [9.577, 1.585, 19.506], [0.808, 0.144, 22.876], [6.059, 6.974, 21.646], [4.318, 6.627, 23.589], [10.347, 4.636, 17.153], [0.814, 9.064, 24.177], [4.512, 1.094, 14.494], [6.065, 8.391, 16.136], [7.808, 9.067, 24.177], [2.364, 6.965, 12.999], [2.578, 4.452, 22.347], [0.819, 6.623, 23.595], [7.733, 3.481, 21.0], [7.834, 5.438, 21.848], [0.837, 3.456, 20.928], [5.718, 9.79, 17.564], [2.497, -0.021, 18.068], [6.067, 9.547, 22.317], [6.134, 2.875, 17.235], [9.604, 9.817, 18.463], [8.376, 5.172, 18.202], [9.389, 8.014, 19.615], [6.028, 2.513, 21.229], [2.564, 7.877, 23.457], [6.575, 4.172, 18.554], [2.82, 7.124, 17.677], [1.004, 0.834, 21.037], [9.571, 6.971, 21.651], [9.562, 9.541, 22.331], [0.743, 0.398, 19.126], [10.37, 3.484, 14.871], [9.122, 8.242, 13.161], [10.822, 5.096, 15.514], [2.514, 1.974, 17.25], [1.565, 8.8, 16.387], [8.861, 10.54, 13.204], [10.581, 1.968, 12.239], [6.244, 7.084, 17.639], [10.109, 8.382, 15.571], [7.061, 4.829, 14.575], [6.355, 0.874, 12.557], [0.251, 8.397, 11.045], [4.891, 7.787, 12.632], [0.596, 1.925, 17.464], [2.217, 1.043, 15.669], [3.644, 7.869, 13.813], [6.756, 2.31, 14.791], [9.37, 6.96, 18.056], [7.531, 8.968, 19.706], [10.416, 3.433, 13.147]]}, "run_times": ["melt and quench of 2 cells with the learned potential PET-MAD, 64 runs (164 atoms): 2,289 to 4,539 s each on 4 vCPUs (AMD EPYC, Intel Xeon).", "r²SCAN relaxation, 128 runs (164 atoms): 127 to 995 s each on 16 vCPUs (AMD EPYC, Intel Xeon).", "HSE06 single point, 4 runs (164 atoms): 463 to 758 s each on 16 vCPUs (AMD EPYC)."]}